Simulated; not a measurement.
{"formula": "CsTlTiO3", "space_group": "Cmcm", "property": "electric field gradients and quadrupole couplings", "method": {"name": "r²SCAN", "program": "dft", "known_error": "In our tests on 74 crystals, 83 quadrupole couplings of various elements lay typically 10% from the measured ones, and within 25% four times in five, though small ones can be far off."}, "notes": ["The gradients are for atoms at rest. Vzz is the tensor's principal value of largest size. A coupling is the size of eQVzz/h, for the isotope's tabulated quadrupole moment Q (Stone, IAEA, INDC(NDS)-0833, 2021). A site's number counts its element's sites in the structure's order.", "Spin–orbit coupling is left out, which can move the gradients at and beside Tl. In our tests it moved some heavy elements' by next to nothing, and Bi's in Bi₂Se₃ by over half.", "We haven't compared a gradient at Tl with measurement, so the known error doesn't cover it.", "The remaining notes are on the crystal's structure and ground state.", "In a wide-gap oxide of Ti, V, Nb, Ta, Mo or W, the gap in r²SCAN is typically 0 to 15% below the measured edge of absorption, by our tests."], "caution": "Some of these results are doubtful; see the notes after them.", "values": {"sites": {"Cs": {"Vzz_1e21_V_per_m2": -4.12, "asymmetry": 0.39, "isotope": "133Cs", "quadrupole_coupling_size_MHz": 0.342, "highest_NQR_line_MHz": 0.072}, "Tl": {"Vzz_1e21_V_per_m2": -10.2, "asymmetry": 0.82}, "Ti": {"Vzz_1e21_V_per_m2": 0.71, "asymmetry": 0.63, "Vzz_axis": "along a", "isotope": "49Ti", "quadrupole_coupling_size_MHz": 4.24, "highest_NQR_line_MHz": 0.871}, "O1": {"Vzz_1e21_V_per_m2": 0.71, "asymmetry": 0.91, "isotope": "17O", "quadrupole_coupling_size_MHz": 0.438, "highest_NQR_line_MHz": 0.118}, "O2": {"Vzz_1e21_V_per_m2": -1.1, "asymmetry": 0.48, "isotope": "17O", "quadrupole_coupling_size_MHz": 0.679, "highest_NQR_line_MHz": 0.196}}}, "structure": {"cell": {"a": 5.77, "b": 15.424, "c": 5.459}, "sites": [["Cs", "4c", 0, 0.2448, 0.25], ["Tl", "4c", 0, 0.5852, 0.25], ["Ti", "4c", 0, 0.9579, 0.25], ["O", "4c", 0, 0.8452, 0.25], ["O", "8e", 0.2179, 0, 0]], "relaxed_in": "r²SCAN", "starting_structure": "a guess, made by putting other elements into another crystal's structure, and relaxing or resizing it with learned potentials"}, "ground_state": {"method": "r²SCAN", "program": "dft", "energy_above_hull_meV_per_atom": 2, "magnetic_order": "none"}, "notes_on_the_results": {"notes": ["Where the asymmetry is near 1, Vzz's sign and axis say little."]}, "run_times": {"this_property": ["r²SCAN single point with electric field gradients (12 atoms, 160 k-points): 17 s on 4 vCPUs (Intel Xeon)."]}}